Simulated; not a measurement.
{"formula": "MgHgTe2", "space_group": "I-42d", "property": "band gap under pressure", "method": {"name": "r²SCAN+rVV10, from cells of slightly less and more volume with the shape and atoms relaxed, at 0 K", "program": "dft", "known_error": "In our tests of r²SCAN on nine mostly stiff crystals without moments, the gap's dE/d ln V was on average 1.0 eV from the measured one and its dE/dP 7 meV per GPa, though a soft crystal's error per GPa can be many times that."}, "notes": ["The slopes leave out spin–orbit coupling, which can change them.", "The remaining notes are on the crystal's structure and ground state.", "The gap in r²SCAN+rVV10 is typically 20 to 30% too narrow, by our tests.", "With spin–orbit coupling a gap in r²SCAN+rVV10 is usually too narrow, so it needn't be nearer the real one than the gap without."], "structure": {"cell": {"a": 6.464, "c": 13.029}, "sites": [["Mg", "4a", 0, 0, 0], ["Hg", "4b", 0, 0, 0.5], ["Te", "8d", 0.2431, 0.25, 0.125]], "relaxed_in": "r²SCAN+rVV10", "starting_structure": "a calculated one from the Alexandria database"}, "values": {"gap_slope_with_pressure_meV_per_GPa": 89.8, "gap_slope_with_log_volume_eV": -3.64, "least_direct_gap_slope_with_log_volume_eV": -3.64, "hydrostatic_bulk_modulus_GPa": 40.6}, "ground_state": {"method": "r²SCAN+rVV10", "program": "dft", "energy_above_hull_meV_per_atom": 15, "band_gap_eV": 1.26, "band_gap_with_spin_orbit_eV": 1.02, "magnetic_order": "none"}, "notes_on_the_results": {"notes": ["With 2% less and more volume (steps of 0.02 in ln V), and the shape and atoms relaxed, the pressure changes by +0.85 and −0.77 GPa, which is a bulk modulus of 40.6 GPa. Each 1% of volume changes a by 0.35% and c by 0.30%.", "The r²SCAN+rVV10 gap changes by +73 meV when squeezed and by −72 meV when stretched, so dE/d ln V is −3.64 eV and dE/dP is 89.8 meV per GPa.", "The gap stays direct, so the least direct gap has nearly the same slope."]}, "run_times": {"this_property": ["r²SCAN+rVV10 relaxation in a fixed cell, 5 runs (8 atoms, 147 k-points): from 8 s (1 step) to 13 s (3 steps) on 16 vCPUs (AMD EPYC), summing to 50 s.", "r²SCAN+rVV10 single point with band energies, 3 runs (8 atoms, 32 k-points, bands at 31 k-points): 15 to 18 s each on 4 vCPUs (AMD EPYC), summing to 50 s.", "Together these used 17 vCPU-minutes."]}}